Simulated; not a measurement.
{"series": "Ions by the loss of CO from Fe(CO)(NO)ₙ, in the gas", "what_changes": "the number of NO ligands, n", "about": "These values are gathered from the members' own records, and the series may have further members that aren't given here. A pair of members is compared in the methods that have both. The methods disagree on it if two put it in opposite orders, each by more than any stated margin, and it's otherwise too close to tell if one is within that margin. Signs are counted likewise. A percentage is null where the mean size is within the margin. Agreement between methods doesn't show that they're right.", "quantities": [{"quantity": "the threshold at 0 K of dissociative ionisation, in eV", "methods_and_checks": ["A threshold is the least energy that an electron has to bring for the parts at rest, with no barrier or resonance calculated, and a negative one means that the step gives out energy. Single points in PySCF, in a triple-zeta basis with diffuse functions (quadruple zeta for CCSD(T)), on ωB97X-D3(BJ) structures, with a shared spin–orbit shift and, unless the value is vertical, zero-point energy. A member may never have been made. Each ion has the lowest form that any start reached. Other isomers weren't searched for, and may lie lower. The check that follows covers only the members that are marked as within it. On 16 measured thresholds of dissociative ionisation (of halomethanes, three hydrides and three carbonyls), ωB97M-V is off by a mean of 0.25 eV (2.1%), which passes the limit of 3% that was set beforehand, as do its trends."], "members": [{"member": "e⁻ + Fe(CO) → Fe⁺ + CO + 2 e⁻", "note": "The methods disagree on the spin of Fe(CO): in CCSD(T) the triplet, at the anion's structure, is 0.06 eV below the relaxed quintet that is given, in electronic energy. The methods disagree on the spin of Fe(CO): the triplet is lower in ωB97M-V, by up to 0.18 eV. The relaxed Fe(CO) is taken as the quintet in every method. The methods disagree on the spin of Fe⁺: the quartet is lower in ωB97M-V, by up to 0.13 eV. The relaxed Fe⁺ is taken as the sextet in every method. Its own record has more doubts.", "ωB97M-V": 7.97, "PBE0-D3(BJ)": 8.22, "r²SCAN-D4": 8.9, "B2GP-PLYP-D3(BJ)": 8.11, "CCSD(T)": 7.96}, {"member": "e⁻ + Fe(CO)(NO) → Fe(NO)⁺ + CO + 2 e⁻", "note": "In ωB97M-V, Fe(CO)(NO) is a mixture of spins (⟨S²⟩ is 2.26, against 0.75 for a pure doublet), and no energy is corrected for that. In ωB97M-V, Fe(NO)⁺ is a mixture of spins (⟨S²⟩ is 2.98, against 2.00 for a pure triplet), and no energy is corrected for that.", "ωB97M-V": 8.47, "PBE0-D3(BJ)": 8.76, "r²SCAN-D4": 9.2, "B2GP-PLYP-D3(BJ)": 8.46, "CCSD(T)": 8.59}, {"member": "e⁻ + Fe(CO)(NO)2 → Fe(NO)2⁺ + CO + 2 e⁻", "note": "In ωB97M-V, Fe(CO)(NO)2 is a mixture of spins (⟨S²⟩ is 2.51, against 0.00 for a pure singlet), and no energy is corrected for that. In ωB97M-V, Fe(NO)2⁺ is a mixture of spins (⟨S²⟩ is 2.52, against 0.75 for a pure doublet), and no energy is corrected for that.", "ωB97M-V": 8.88, "PBE0-D3(BJ)": 9.04, "r²SCAN-D4": 9.23, "B2GP-PLYP-D3(BJ)": 8.83, "CCSD(T)": 8.8}], "agreement": {"margin": 0.05, "all methods": {"on_each_member's_sign": {"agree": 3, "disagree": 0}, "on_each_pair's_order": {"agree": 2, "disagree": 0, "too_close_to_tell": 1}}, "PBE0-D3(BJ) against ωB97M-V": {"on_each_member's_sign": {"agree": 3, "disagree": 0}, "on_each_pair's_order": {"agree": 3, "disagree": 0}, "mean_difference": 0.233, "mean_absolute_difference_as_percent_of_the_mean_size": 2.8, "mean_absolute_difference_in_changes_between_members_as_percent_of_their_mean_size": 14.3}, "r²SCAN-D4 against ωB97M-V": {"on_each_member's_sign": {"agree": 3, "disagree": 0}, "on_each_pair's_order": {"agree": 2, "disagree": 0, "too_close_to_tell": 1}, "mean_difference": 0.67, "mean_absolute_difference_as_percent_of_the_mean_size": 7.9, "mean_absolute_difference_in_changes_between_members_as_percent_of_their_mean_size": 63.7}, "B2GP-PLYP-D3(BJ) against ωB97M-V": {"on_each_member's_sign": {"agree": 3, "disagree": 0}, "on_each_pair's_order": {"agree": 3, "disagree": 0}, "mean_difference": 0.0267, "mean_absolute_difference_as_percent_of_the_mean_size": 0.8, "mean_absolute_difference_in_changes_between_members_as_percent_of_their_mean_size": 20.9}, "CCSD(T) against ωB97M-V": {"on_each_member's_sign": {"agree": 3, "disagree": 0}, "on_each_pair's_order": {"agree": 3, "disagree": 0}, "mean_difference": 0.01, "mean_absolute_difference_as_percent_of_the_mean_size": 0.8, "mean_absolute_difference_in_changes_between_members_as_percent_of_their_mean_size": 22.0}}}, {"quantity": "the threshold at 0 K of dissociative attachment, with the electron on what remains, in eV", "methods_and_checks": ["A threshold is the least energy that an electron has to bring for the parts at rest, with no barrier or resonance calculated, and a negative one means that the step gives out energy. Single points in PySCF, in a triple-zeta basis with diffuse functions (quadruple zeta for CCSD(T)), on ωB97X-D3(BJ) structures, with a shared spin–orbit shift and, unless the value is vertical, zero-point energy. A member may never have been made. Each ion has the lowest form that any start reached. Other isomers weren't searched for, and may lie lower. Thresholds of attachment aren't checked against measurements."], "members": [{"member": "e⁻ + Fe(CO) → Fe⁻ + CO", "note": "The methods disagree on the spin of Fe(CO): in CCSD(T) the triplet, at the anion's structure, is 0.06 eV below the relaxed quintet that is given, in electronic energy. The methods disagree on the spin of Fe(CO): the triplet is lower in ωB97M-V, by up to 0.18 eV. The relaxed Fe(CO) is taken as the quintet in every method. ωB97M-V is 0.36 eV from CCSD(T) for this value, so the main value is unsure.", "ωB97M-V": -0.21, "PBE0-D3(BJ)": 0.32, "r²SCAN-D4": 0.7, "B2GP-PLYP-D3(BJ)": 0.25, "CCSD(T)": 0.15}, {"member": "e⁻ + Fe(CO)(NO) → Fe(NO)⁻ + CO", "note": "In ωB97M-V, Fe(CO)(NO) is a mixture of spins (⟨S²⟩ is 2.26, against 0.75 for a pure doublet), and no energy is corrected for that. In ωB97M-V, Fe(NO)⁻ is a mixture of spins (⟨S²⟩ is 3.65, against 2.00 for a pure triplet), and no energy is corrected for that.", "ωB97M-V": -0.04, "PBE0-D3(BJ)": 0.29, "r²SCAN-D4": 0.74, "B2GP-PLYP-D3(BJ)": -0.12, "CCSD(T)": 0.1}, {"member": "e⁻ + Fe(CO)(NO)2 → Fe(NO)2⁻ + CO", "note": "In ωB97M-V, Fe(CO)(NO)2 is a mixture of spins (⟨S²⟩ is 2.51, against 0.00 for a pure singlet), and no energy is corrected for that. In ωB97M-V, Fe(NO)2⁻ is a mixture of spins (⟨S²⟩ is 2.95, against 0.75 for a pure doublet), and no energy is corrected for that.", "ωB97M-V": -0.9, "PBE0-D3(BJ)": -0.44, "r²SCAN-D4": 0.04, "B2GP-PLYP-D3(BJ)": -0.97}], "agreement": {"margin": 0.05, "all methods": {"on_each_member's_sign": {"agree": 0, "disagree": 2, "too_close_to_tell": 1}, "on_each_pair's_order": {"agree": 2, "disagree": 1}}, "PBE0-D3(BJ) against ωB97M-V": {"on_each_member's_sign": {"agree": 1, "disagree": 1, "too_close_to_tell": 1}, "on_each_pair's_order": {"agree": 2, "disagree": 0, "too_close_to_tell": 1}, "mean_difference": 0.44, "mean_absolute_difference_as_percent_of_the_mean_size": 114.8, "mean_absolute_difference_in_changes_between_members_as_percent_of_their_mean_size": 23.3}, "r²SCAN-D4 against ωB97M-V": {"on_each_member's_sign": {"agree": 0, "disagree": 1, "too_close_to_tell": 2}, "on_each_pair's_order": {"agree": 2, "disagree": 0, "too_close_to_tell": 1}, "mean_difference": 0.877, "mean_absolute_difference_as_percent_of_the_mean_size": 228.7, "mean_absolute_difference_in_changes_between_members_as_percent_of_their_mean_size": 18.6}, "B2GP-PLYP-D3(BJ) against ωB97M-V": {"on_each_member's_sign": {"agree": 1, "disagree": 1, "too_close_to_tell": 1}, "on_each_pair's_order": {"agree": 2, "disagree": 1}, "mean_difference": 0.103, "mean_absolute_difference_as_percent_of_the_mean_size": 53.0, "mean_absolute_difference_in_changes_between_members_as_percent_of_their_mean_size": 62.8}, "CCSD(T) against ωB97M-V": {"on_each_member's_sign": {"agree": 0, "disagree": 1, "too_close_to_tell": 1}, "on_each_pair's_order": {"agree": 0, "disagree": 0, "too_close_to_tell": 1}, "mean_difference": 0.25, "mean_absolute_difference_as_percent_of_the_mean_size": 200.0, "mean_absolute_difference_in_changes_between_members_as_percent_of_their_mean_size": 129.4}}}]}